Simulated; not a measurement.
{"formula": "BaRuAgP", "space_group": "P4/nmm", "property": "electric field gradients and quadrupole couplings", "method": {"name": "r²SCAN", "program": "dft", "known_error": "In our tests on 74 crystals, 83 quadrupole couplings of various elements lay typically 10% from the measured ones, and within 25% four times in five, though small ones can be far off."}, "notes": ["The gradients are for atoms at rest. Vzz is the tensor's principal value of largest size. A coupling is the size of eQVzz/h, for the isotope's tabulated quadrupole moment Q (Stone, IAEA, INDC(NDS)-0833, 2021)."], "caution": "Some of these results are doubtful; see the notes after them.", "structure": {"origin_choice": 2, "cell": {"a": 4.024, "c": 11.592}, "sites": [["Ba", "2c", 0.25, 0.25, 0.251], ["Ru", "2a", 0.75, 0.25, 0], ["Ag", "2b", 0.75, 0.25, 0.5], ["P", "2c", 0.25, 0.25, 0.9005]], "relaxed_in": "r²SCAN", "starting_structure": "a calculated one from the Alexandria database"}, "values": {"sites": {"Ba": {"Vzz_1e21_V_per_m2": -14.2, "asymmetry": 0.0, "Vzz_axis": "along c", "isotope": "137Ba", "quadrupole_coupling_size_MHz": 80.8, "highest_NQR_line_MHz": 40.4}, "Ru": {"Vzz_1e21_V_per_m2": 5.98, "asymmetry": 0.0, "isotope": "101Ru", "quadrupole_coupling_size_MHz": 66.5, "highest_NQR_line_MHz": 20.0}, "Ag": {"Vzz_1e21_V_per_m2": 13.2, "asymmetry": 0.0}, "P": {"Vzz_1e21_V_per_m2": -1.61, "asymmetry": 0.0}}}, "ground_state": {"method": "r²SCAN", "program": "dft", "energy_above_hull_meV_per_atom": 51, "magnetic_order": "none"}, "notes_on_the_results": {"notes": ["At Ru, Ag and P, a coarser mesh of k-points may change the gradient by up to a quarter, or by 0.04 × 10²¹ V/m² where it is small."]}, "run_times": {"this_property": ["r²SCAN single point with electric field gradients (8 atoms, 2,000 k-points): 12 s on 16 vCPUs (Intel Xeon).", "r²SCAN single point with electric field gradients (8 atoms, 968 k-points): 24 s on 4 vCPUs (AMD EPYC).", "Together these used 4.8 vCPU-minutes."]}}